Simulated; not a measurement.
{"property": "adsorption energy", "adsorbate": "N", "adsorbate_name": "nitrogen atom", "adsorbate_formula": "N", "surface": "Cu(100), with half a layer of Cl in fourfold hollows (c(2×2))", "series": ["Adsorption of single atoms on Cu(100), with half a layer of Cl in fourfold hollows (c(2×2)), changing the element", "Adsorption of NHx on Cu(100), with half a layer of Cl in fourfold hollows (c(2×2)), changing the number of H"], "definition": "The energy of the slab with one adsorbate, less those of the relaxed clean slab and the free adsorbate, so that a negative one means binding. It has no zero-point, thermal or spin–orbit term.", "method": "Plane-wave PAW DFT, with a dipole correction and Gaussian smearing of 0.2 eV, extrapolated to none. r²SCAN+rVV10 relaxed the slabs at a cutoff of 570 eV with a shifted 2×2 mesh, and their energies are single points with a shifted 4×4 mesh. rev-vdW-DF2, vdW-DF2 and RPBE each relaxed the lowest structure and its references again, with no search of its own (so a looser form may be lower in it) and with the slab scaled to its own lattice, at 510 eV (570 for vdW-DF2). The free adsorbate is in a box, at Γ with 0.01 eV of smearing. The DFT code's cutoffs are the middle of a smooth edge, and its single points have its search for lower electronic states. The slab's runs have no spin, and that with the adsorbate was tested for a magnetic state.", "slab": "The slab was cut from the bulk crystal, with 4 atomic layers. The lowest 2 are held at the bulk's places. Its cell has 64 Cu and 8 Cl, and one adsorbate on one side, which is 0.99 per nm².", "search": "The learned potential PET-MAD with D3 and another learned potential proposed poses from 128 starts and 8 further moves. DFT took a few steps in 11 trials, and went on to relax 2. The search didn't look for reactions with the surface or for sites beneath it, which may lie lower. Starts were put in contact, so a barrier may lie between the gas and a structure here.", "known_errors": "This sort of face wasn't checked against measurements. On others r²SCAN+rVV10 mostly bound small adsorbates too strongly, with mean errors of 23% for atoms, radicals and CO on bare metals, 31% for other molecules there and 41% on bare conducting compounds. Against the RPA on its own structures, on Cu, Ru, Mo and TiN, r²SCAN+rVV10 bound molecules more strongly by 0.42 eV on average (44%, in 38 cases), and atoms and radicals by 0.45 eV (12%, in 17). rev-vdW-DF2 did so by 21% and 13%. In 70 random cases, two searches that were at least as thorough as this one differed by over 0.05 eV in five (by up to 1.2 eV, or about 50%), and in a sixth only one of them found a minimum with the molecule whole. So a lower structure is missed in a few per cent or more. In 25 cases, 1.3 to 2 times the area moved the energy by 0.02 eV on average (1%), and 0.19 at most. On ten metallic faces two more held layers moved CO's and O's energies by 0.06 eV on average (2%), and by 0.13 at most.", "adsorption_energy_eV": {"r²SCAN+rVV10": -2.95, "rev-vdW-DF2": -3.32, "vdW-DF2": -3.07, "RPBE": -2.84}, "the_same_from_half_of_N2_eV": {"r²SCAN+rVV10": 1.84, "rev-vdW-DF2": 1.84, "vdW-DF2": 2.05, "RPBE": 2.23}, "in_r²SCAN+rVV10": {"geometry": {"about": "A bond here is a distance within 0.4 Å of the sum of two covalent radii, or 0.3 Å with H.", "binding": "It is bonded to 5 Cu of the surface.", "bonds_to_the_surface": {"adsorbate N to surface Cu (which had 2 Cl among its neighbours)": {"ang": [1.89, 1.89, 1.89, 1.89], "bond_index_ICOBI": [0.29, 0.29, 0.29, 0.29]}, "adsorbate N to surface Cu": {"ang": [1.92], "bond_index_ICOBI": [0.34]}}, "height_of_its_lowest_N_over_the_outermost_Cl_ang": -1.6, "largest_move_in_the_slab_but_for_H_ang": {"Cl": 0.29}, "shortest_distance_to_its_periodic_images_ang": 10.07}, "parts_of_the_energy_eV": {"straining_the_slab": 0.65, "joining_the_two_in_those_shapes": -3.6}, "rVV10's_term_within_the_whole_eV": -0.15, "bader_charges_e": {"net_on_the_adsorbate's_atoms": -1.17, "at_its_closest_bonds_before_and_after": {"surface Cu (which had 2 Cl among its neighbours)": [0.26, 0.43], "surface Cu": [0.01, 0.21]}}, "work_function_clean_and_covered_eV": [5.36, 5.67], "d_band_centre_of_the_clean_site_from_the_fermi_level_eV": {"Cu": -2.6}, "moments_muB": {"free_adsorbate": 3.0, "clean_slab": 0.0, "slab_with_the_adsorbate": 0.0, "of_which_on_the_adsorbate_by_hirshfeld": 0.0}, "vibrations": {"about": "Harmonic and unscaled. The slab is fixed but for atoms bonded to the adsorbate (unless 6.5 or more times as heavy as their partner), so some modes are partly the slab's. The zero-point change is with all of it fixed. The adsorbed list has only modes with over 12% of their kinetic energy on the adsorbate. Modes against the surface are rough, and those under 100 cm⁻¹ aren't listed.", "adsorbed_per_cm": [630, 630], "change_of_zero_point_energy_on_adsorption_eV": 0.1}, "other_relaxed_structures": [{"binding": "It has become ClN (with Cl from the slab, bonded to the surface's Cu). Within the slab 4 Cu–Cl bonds opened.", "energy_from_the_same_zero_eV": -2.53}], "structure": {"about": "In Å, from the slab's nearest atom, with z along the outward normal.", "cell_ang": [[10.07, 0.0, 0.0], [0.0, 10.07, 0.0], [0.0, 0.0, 24.0]], "adsorbate": ["N 1.33 1.33 0.10"], "nearest_atoms_of_the_slab": ["Cu 0.00 0.00 0.00", "Cu 0.00 2.67 0.00", "Cu 2.67 0.00 0.00", "Cu 2.67 2.67 0.00", "Cu 1.33 1.33 -1.82", "Cu -1.23 1.33 -1.79", "Cu 1.33 -1.23 -1.79", "Cu 3.90 1.33 -1.79", "Cu 1.33 3.89 -1.79", "Cl -1.46 1.33 1.74", "Cl 1.33 4.12 1.74", "Cl 4.12 1.33 1.74", "Cl 1.33 -1.46 1.74"]}}, "as_the_other_functionals_relaxed_it": {"rev-vdW-DF2": {"lattice_longer_by_percent": 1.3, "bond_from_its_N_to_Cu_ang": 1.9}, "vdW-DF2": {"lattice_longer_by_percent": 5.4, "bond_from_its_N_to_Cu_ang": 1.96}, "RPBE": {"lattice_longer_by_percent": 3.2, "bond_from_its_N_to_Cu_ang": 1.92}}, "orbital_levels_from_the_vacuum_eV": {"about": "An empty level within 1.2 eV of the vacuum is left out.", "r²SCAN+rVV10": {"free_adsorbate": {"highest_filled": -8.85, "lowest_empty": -3.11}}}, "runs_below": "They are those on the slab with its adsorbate, and any that ran out of memory. The references' had like inputs, and are left out with their warnings. The first steps were stopped after six on purpose, which the DFT code can call a failure.", "run_times": ["relaxations with a learned potential, and not DFT (73 atoms): 8 s on one shared H100.", "search for poses with the learned potential PET-MAD-S 1.6.0 and D3 (73 atoms): 521 s on 16 vCPUs (AMD EPYC).", "r²SCAN+rVV10 first steps from several poses in the DFT code, 3 runs (73 atoms): 1,384 to 1,563 s each on 8 vCPUs (Intel Xeon).", "r²SCAN+rVV10 forces at displaced structures, for vibrations, in the DFT code (73 atoms): 4,893 s on 8 vCPUs (Intel Xeon).", "r²SCAN+rVV10 single point (73 atoms): 648 s on 32 vCPUs (Intel Xeon).", "r²SCAN+rVV10 single point (73 atoms): 220 s on 16 vCPUs (Intel Xeon).", "rev-vdW-DF2 relaxation (73 atoms): 214 s on 8 vCPUs (Intel Xeon).", "rev-vdW-DF2 single point (73 atoms): 48 s on 16 vCPUs (AMD EPYC).", "vdW-DF2 relaxation (73 atoms): 208 s on 8 vCPUs (Intel Xeon).", "vdW-DF2 single point (73 atoms): 164 s on 16 vCPUs (Intel Xeon).", "RPBE relaxation (73 atoms): 106 s on 8 vCPUs (AMD EPYC).", "RPBE single point (73 atoms): 122 s on 16 vCPUs (Intel Xeon)."]}